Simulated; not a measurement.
{"formula": "La2Ag3", "space_group": "Fdd2", "property": "optical response and colour of a metal", "method": {"name": "r²SCAN", "program": "dft", "known_error": "In our tests on 21 metals, its reflectance near 633 nm missed the measured one by 4 percentage points in the median, but by 19 to 28 in copper, TiN and AuAl₂, and in an earlier test by 38 in VN."}, "notes": ["The spectrum is that of independent particles, without local fields or spin–orbit coupling. The free electrons' damping isn't calculated, but taken as 0.1 eV. The transitions between bands are smeared by 0.1 eV, and their lifetimes, which would smooth peaks and dips, are left out.", "A reflectance is a flat surface's at normal incidence, and the colour is that of its mirror reflection in daylight. They and ε are means over polarisations. The film is free-standing and has that mean ε, and the sunlight is AM1.5G. The sphere is far smaller than the wavelength, and a value for a range is a mean over photon energy.", "r²SCAN puts the filled d bands of Ag too high, so any transitions from them begin too low, in a true metal by some tenths of an eV. r²SCAN misplaces the f levels of La, so the transitions from or to them are unreliable.", "The lowest plasmon is taken as the first energy at which ε₁ rises through zero with an ε₂ under 2, or under 5 if that zero is sharp. The strongest peak of energy loss can lie far higher. Over 8 eV ε₁ often grazes zero, so the plasmon can be many eV wide, and another zero could have counted. Its energy hasn't been tested against measurement."], "values": {"unscreened_plasma_energy_of_free_electrons_eV": 2.17, "least_unscreened_plasma_energy_over_polarisations_eV": 2.01, "polarisation_of_plasmon_and_onset": "along a", "lowest_plasmon_eV": 10.06, "interband_onset_eV": null, "reflectance_percent": {"450 nm": 55, "550 nm": 61, "633 nm": 66, "650 nm": 67}, "permittivity_at_633_nm": {"ε1": -10, "ε2": 14}, "interband_ε2": {"0.5 eV": 103, "0.75 eV": 56, "1 eV": 43, "1.25 eV": 36, "1.5 eV": 25, "2 eV": 14, "3 eV": 6.4, "5 eV": 5.3}, "plasmonic_quality_−ε1/ε2_at_633_nm": 0.73, "colour_CIELAB": {"L*": 83, "a*": 0, "b*": 7, "C*": 7}, "sunlight_absorbed_by_an_opaque_piece_percent": 35, "daylight_through_a_10_nm_film_percent": 34, "width_of_hyperbolic_range_eV": 0.0, "absorption_of_a_small_sphere_in_water_um2_per_um3": {"400 to 700 nm": 27, "700 to 1350 nm": 4.6}, "mean_interband_ε2_from_800_to_2500_nm": 47}, "structure": {"cell": {"a": 10.129, "b": 17.052, "c": 5.943}, "sites": [["La", "16b", 0.0785, 0.1993, 0], ["Ag", "8a", 0, 0, 0.1975], ["Ag", "16b", 0.0733, 0.1238, 0.5065]], "relaxed_in": "r²SCAN", "starting_structure": "a calculated one from the Alexandria database"}, "ground_state": {"method": "r²SCAN", "program": "dft", "energy_above_hull_meV_per_atom": 72, "magnetic_order": "none"}, "notes_on_the_results": {"notes": ["The free electrons' plasma energy is 2.17 eV (2.5 along a, 2.0 along b and 2.0 along c). The plasmon is given for light polarised along a, where the crystal conducts best. That polarisation's ε₁ first rises through zero at 5.08 eV, but with an ε₂ of 4.4 that is too damped to count as a plasmon. With such a loss a zero counts only if its width is under a fifth of its energy, and this one's width is more than that energy. The lowest zero that is sharp, or has little loss, is the plasmon at 10.06 eV.", "For light polarised along a, the ε₂ of the transitions between bands is already over 1 at 0.3 eV, the lowest energy that is looked at, so no onset is given. A clear window, in which it stays under 1 just above the plasmon, is looked for only where the plasmon lies under 5 eV.", "At 633 nm, depending on the polarisation, it reflects 70% along a, 62% along b and 66% along c, a contrast of 9 points by the unrounded values.", "The absorption of a small sphere of it in water has no strong, clear peak between 0.5 and 5 eV, but rises to 71 μm² per μm³ by 5 eV. The sphere's plasmon needs ε₁ near −3.5 and a small ε₂.", "From 3.60 eV to 5.36 eV, ε₁ is negative for one polarisation and positive for another, and that is the widest of several such stretches. But to count as hyperbolic it has to be larger in size than ε₂ in both, and no such range is 0.05 eV wide. Within that stretch it comes nearest at 4.23 eV, where ε is −1.0 + 4.6i along a, 1.2 + 5.3i along b and −0.47 + 5.2i along c.", "The remaining notes are on the crystal's structure and ground state.", "Another structure of this formula, one from Alexandria in space group Cmcm, lies 53 meV per atom below the crystal."]}, "run_times": {"this_property": ["r²SCAN single point with independent-particle optics (10 atoms, 240 k-points, 120-point k-mesh for the optics, 200 bands, k·p interpolation between the k-points): 5.0 min on 4 vCPUs (Intel Xeon)."]}}